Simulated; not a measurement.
{"formula": "MgPt5Au2", "space_group": "I4/mmm", "property": "orbital make-up of the electronic states", "method": {"name": "r²SCAN, with Löwdin's projections of the states", "program": "our DFT code", "known_error": "In our tests on 61 crystals, our DFT code and VASP agreed within 0.05 eV on a centre and 1 point on a share nine times in ten, but another choice of orbitals often changes a share by 10 to 60% of itself, and typically moves a centre by 0.1 eV, or by 0.3 for an early metal's d and 0.7 for a metal's p."}, "notes": ["Our DFT code projects the states on free atoms' orbitals, made orthogonal by Löwdin's method, and our own script averages over energy, so counts and shares are approximate.", "A shell's centre is the mean energy of the middle 80% of its filled states, over all its element's atoms, and its marks are the means around their 10% and 90% points. Its count includes its share of the bonds, so a formally empty shell has one too.", "Energies are from the Fermi level, and states are counted down to −12 eV. A shell may have gaps between its marks, so its centre is a mean and needn't be a level. Weight in a distant band can pull a mark far out, and the centre too.", "Densities of states are of both spins, and are converged to about 5%, except beside narrow peaks and in dips. Those at the Fermi level are averaged over about 0.1 eV, so beside a steep edge they take in its tail.", "The rest of the states lies in shells that aren't named, such as most elements' outer s, or in no orbital, as between the atoms. Most metals' empty p shells aren't projected on, so their neighbours' counts and shares take in part of that weight.", "These states are calculated without spin–orbit coupling, which would split Au 5d and Pt 5d."], "values": {"filled_shells": {"Pt 5d": {"electrons_per_atom": 9.1, "centre_eV": -3.13, "lower_mark_eV": -5.7, "upper_mark_eV": -0.9}, "Au 5d": {"electrons_per_atom": 9.7, "centre_eV": -4.38, "lower_mark_eV": -6.4, "upper_mark_eV": -1.8}}, "states_at_the_fermi_level_per_eV_per_atom": 0.89, "mean_states_per_eV_per_atom_in_ranges_from_the_fermi_level": {"−1.5 to 0 eV": 1.03, "−0.3 to 0 eV": 0.67, "0 to 0.3 eV": 0.69, "0 to 1.5 eV": 0.39}, "shares_at_the_fermi_level_percent": {"Pt 5d": 81, "Au 5d": 7, "the rest": 12}, "states_at_the_fermi_level_per_eV_per_atom_of_its_element": {"Pt 5d": 1.15, "Au 5d": 0.24}}, "structure": {"cell": {"a": 3.977, "c": 15.951}, "sites": [["Mg", "2a", 0, 0, 0], ["Pt", "2b", 0, 0, 0.5], ["Pt", "8g", 0, 0.5, 0.1189], ["Au", "4e", 0, 0, 0.2528]], "relaxed_in": "r²SCAN", "starting_structure": "a calculated one from the Alexandria database"}, "ground_state": {"method": "r²SCAN", "program": "our DFT code", "energy_above_hull_meV_per_atom": 43, "magnetic_order": "none"}, "notes_on_the_results": {"notes": ["Within 1.5 eV of the Fermi level the density of states, per eV and atom and averaged over about 0.1 eV, is highest (1.91) at −1.30 eV. Within 1.5 eV of the Fermi level it is lowest (0.23) at the upper end of that range."]}, "run_times": {"this_property": ["Our DFT code, r²SCAN single point with density of states (8 atoms, 9×9×9 k-mesh, 17×17×17 k-mesh for the density of states): 22 s on 16 vCPUs (AMD EPYC)."]}}